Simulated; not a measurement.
{"formula": "Cs2Au2Hg", "space_group": "C2/c", "property": "refractive index and optical absorption", "method": {"name": "r²SCAN with spin–orbit coupling, by independent particles, with the shift that would give HSE06's gap without the coupling, and without excitons, local fields or phonons", "program": "dft", "known_error": "In our tests it missed 15 measured gaps of compounds of Tl, Pb or Bi by 0.4 eV on average, mostly too low, and eight refractive indices were 4% too high."}, "notes": ["Each transition is smeared by 0.1 eV, which limits how well an onset is placed.", "The remaining notes are on the crystal's structure and ground state.", "In an intermetallic compound, boride, carbide or silicide of a transition metal, the gap in r²SCAN can be too wide as well as too narrow."], "structure": {"cell": {"a": 12.162, "b": 6.654, "c": 9.507, "beta": 108.49}, "sites": [["Cs", "8f", 0.1467, 0.1443, 0.14], ["Au", "8f", 0.1447, 0.3613, 0.478], ["Hg", "4e", 0, 0.6396, 0.25]], "relaxed_in": "r²SCAN", "starting_structure": "a calculated one from the Alexandria database"}, "values": {"refractive_index_at_long_wavelengths": 3.56, "electronic_permittivity": 12.7, "refractive_index_at_589_nm": 2.54, "refractive_index_at_589_nm_by_polarisation": {"at 31° from a": 2.45, "along b": 2.19, "at 12° from c": 2.99}, "birefringence_at_long_wavelengths": 0.627, "birefringence_at_589_nm": 0.805, "abbe_number": null, "onset_of_direct_absorption_at_1_per_μm_eV": 0.6, "onset_above_band_gap_eV": 0.5, "onset_of_direct_absorption_at_10_per_μm_eV": 0.99, "direct_absorption_at_589_nm_per_μm": 46, "efficiency_of_an_ideal_solar_cell_0.5_μm_thick_by_direct_absorption_percent": 0.2}, "ground_state": {"method": "r²SCAN", "program": "dft", "energy_above_hull_meV_per_atom": 23, "magnetic_order": "none"}, "notes_on_the_results": {"notes": ["Every transition is moved down by 0.08 eV, which without the coupling would make the least direct gap 0.32 eV, as in HSE06. The coupling narrows r²SCAN's least direct gap by 0.03 eV, to 0.36 eV, which the shift makes 0.29 eV. It narrows r²SCAN's band gap by 0.02 eV, and the same change turns the 0.12 eV in HSE06 into 0.11 eV.", "Direct absorption that is under 1 per μm, but can still matter in a thick piece, begins at the least direct gap of 0.29 eV.", "Some polarisation reaches 1 per μm at 0.43 eV, and at 0.68 eV all of them do, a spread of 0.26 eV. The first polarisation lies at 8° from c and the last along a, 81° apart.", "Up to 7 eV, the mean ε₂, smoothed by 0.1 eV, has a peak of 14 at 1.7 eV.", "Light of 589 nm lies above the direct gap, so the index there is the real part of a complex one, which we haven't tested and which can change fast with the wavelength. The mean index doesn't rise from 656 nm to 486, where it is 3.10 and 2.09, so it has no Abbe number.", "Sunlight (AM1.5G) offers 69.0 mA/cm² above the band gap of 0.11 eV, of which a film 500 nm thick on a mirror, with no reflection at its front, absorbs 63.4 by direct transitions. With only the radiative loss of a perfect absorber with that gap, a film's efficiency would be 0.2%.", "Without the coupling, by the same functional and shift, absorption would reach 1 per μm at 0.71 eV, which is 0.59 eV above its band gap of 0.12 eV; the spread between polarisations would be 0.25 eV; at 589 nm the absorption would be 46 per μm and the index 2.93; a film's efficiency would be 0.3%.", "The onsets share the error of HSE06's gap. In our tests on 27 semiconductors to which it gave under 1 eV, HSE06 missed the measured gap by 0.2 eV on average."]}, "run_times": {"this_property": ["r²SCAN single point, 2 runs (10 atoms): 11 s (30 k-points) and 25 s (108 k-points) on 4 vCPUs (Intel Xeon).", "HSE06 single point with band energies, 3 runs (10 atoms, 48 k-points): from 39 s (bands at 4 k-points) to 45 s (bands at 5 k-points) on 16 vCPUs (Intel Xeon), summing to 2.1 min.", "r²SCAN+SOC single point with band energies (10 atoms, 48 k-points, with a search for the band edges over many further k-points): 20 s on 16 vCPUs (Intel Xeon).", "r²SCAN+SOC ground state and band symmetries (10 atoms, 4×4×4 k-mesh): 2.0 min on 16 vCPUs (Intel Xeon).", "r²SCAN+SOC single point with independent-particle optics (10 atoms, 90 k-points, 720-point k-mesh for the optics, 276 bands): 12 min on 16 vCPUs (Intel Xeon).", "r²SCAN single point with independent-particle optics (10 atoms, 90 k-points, 720-point k-mesh for the optics, 138 bands): 59 s on 16 vCPUs (Intel Xeon).", "r²SCAN single point with independent-particle optics (10 atoms, 98 k-points, 138 bands, k·p interpolation between the k-points): 2.1 min on 4 vCPUs (Intel Xeon).", "Together these used 5.0 vCPU-hours."]}}